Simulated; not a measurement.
{"formula": "BaZrO3", "space_group": "Pm-3m", "property": "relaxed structure and ground state", "method": {"name": "r²SCANh", "program": "dft", "in_general": "The crystal is relaxed with density functional theory in a plane-wave PAW code, using r²SCANh, a hybrid of r²SCAN with a tenth of exact exchange, with spin. DFT starts from a learned potential's guess (PET-MAD or PET-OMat) where that lies near the starting structure, and from the starting structure too where the guess goes far. A few collinear magnetic orders are tried wherever a moment survives, and the relaxation keeps the starting symmetry unless such an order lowers it. All this is at 0 K, for perfectly ordered crystals, without zero-point energy, spin–orbit coupling, a Hubbard U or long-range dispersion forces. Here r²SCAN relaxes each crystal first and searches its magnetic orders. r²SCANh then relaxes it again on a coarser k-mesh, and its energy is corrected to the usual mesh by the change that r²SCAN shows between the two. That leaves an error of about 2 meV per atom in an insulator, and up to 20 in a metal. Where both functionals give a crystal no moments and a gap of over 0.15 eV, and r²SCAN shows that the coarser mesh displaces its structure, that is corrected in the same way."}, "structure": {"cell": {"a": 4.196}, "sites": [["Ba", "1a", 0, 0, 0], ["Zr", "1b", 0.5, 0.5, 0.5], ["O", "3c", 0, 0.5, 0.5]], "relaxed_in": "r²SCANh", "starting_structure": "a measured one from the Crystallography Open Database", "before_relaxation": {"space_group": "Pm-3m", "cell": {"a": 4.191}, "sites": [["Ba", "1a", 0, 0, 0], ["Zr", "1b", 0.5, 0.5, 0.5], ["O", "3c", 0, 0.5, 0.5]]}}, "values": {"volume_Å3_per_atom": 14.78, "density_g_per_cm3": 6.22, "formation_energy_eV_per_atom": -3.621, "band_gap_eV": 4.58, "least_direct_gap_eV": 4.82, "magnetic_order": "none"}, "measured": ["Measured at an unlisted temperature: a = 4.191 Å (Levin et al., Journal of Solid State Chemistry 175, 170, 2003; COD 1532743). The relaxed volume is 0.4% larger."], "notes_on_the_results": {"notes": ["Relaxed BaZrO₃: space group Pm-3m, 5 atoms in the primitive cell, 14.78 Å³ per atom, 6.22 g/cm³", "Neighbours: Ba has 12 O at 2.97 Å [BaO₁₂ cuboctahedron]. Zr has 6 O at 2.10 Å [ZrO₆ octahedron]. O has 2 Zr at 2.10 Å (180° apart) and 4 Ba at 2.97 Å. The shortest Ba–Zr distance is 3.63 Å.", "Formation energy: −3.621 eV per atom, from bcc Ba (space group Im-3m), ω-Zr (space group P6/mmm; r²SCANh puts this form 13 meV per atom lower than hcp Zr) and O₂ molecules.", "Magnetism: no moments.", "r²SCAN had relaxed the crystal to 14.87 Å³ per atom.", "Band gap (r²SCANh): 4.58 eV, indirect, from R to Γ. The least direct gap is 4.82 eV, at Γ. On this structure r²SCAN's gap is 3.75 eV, and its least direct gap is 3.97 eV."]}, "run_times": {"this_calculation": ["r²SCAN single point, 4 runs (5 atoms): from 1 s (54 k-points) to 17 s (128 k-points, spin-polarised) on 4 vCPUs (Intel Xeon), summing to 22 s.", "r²SCAN relaxation (5 atoms, 128 k-points, 4 steps): 19 s on 4 vCPUs (Intel Xeon).", "r²SCANh relaxation (5 atoms, 54 k-points, 4 steps): 20 s on 16 vCPUs (Intel Xeon).", "r²SCAN single point with band energies, 2 runs (5 atoms, 128 k-points): 4 s (bands at 4 k-points) and 11 s (bands at 49 k-points) on 4 vCPUs (Intel Xeon).", "r²SCANh single point with band energies (5 atoms, 5×5×5 k-mesh, bands at 1 k-point): 7 s on 16 vCPUs (Intel Xeon).", "Together these used 11 vCPU-minutes."]}}